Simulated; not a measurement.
{"formula": "Sc3IrAu2", "space_group": "P4/mmm", "property": "orbital make-up of the electronic states", "method": {"name": "r²SCAN, with Löwdin's projections of the states", "program": "our DFT code", "known_error": "In our tests on 61 crystals, our DFT code and VASP agreed within 0.05 eV on a centre and 1 point on a share nine times in ten, but another choice of orbitals often changes a share by 10 to 60% of itself, and typically moves a centre by 0.1 eV, or by 0.3 for an early metal's d and 0.7 for a metal's p."}, "notes": ["Our DFT code projects the states on free atoms' orbitals, made orthogonal by Löwdin's method, and our own script averages over energy, so counts and shares are approximate.", "A shell's centre is the mean energy of the middle 80% of its filled states, over all its element's atoms, and its marks are the means around their 10% and 90% points. Its count includes its share of the bonds, so a formally empty shell has one too.", "Energies are from the Fermi level, and states are counted down to −12 eV, or −17 for Sc 3d. A shell may have gaps between its marks, so its centre is a mean and needn't be a level. Weight in a distant band can pull a mark far out, and the centre too.", "Densities of states are of both spins, and are converged to about 5%, except beside narrow peaks and in dips. Those at the Fermi level are averaged over about 0.1 eV, so beside a steep edge they take in its tail.", "The rest of the states lies in shells that aren't named, such as most elements' outer s, or in no orbital, as between the atoms. Most metals' empty p shells aren't projected on, so their neighbours' counts and shares take in part of that weight.", "The d shell of Sc is wide enough to take in part of the neighbours' states, so its weight in the filled states and at the Fermi level can be too high.", "These states are calculated without spin–orbit coupling, which would split Au 5d and Ir 5d."], "values": {"filled_shells": {"Sc 3d": {"electrons_per_atom": 1.8, "centre_eV": -2.74, "lower_mark_eV": -5.7, "upper_mark_eV": -0.4}, "Ir 5d": {"electrons_per_atom": 8.2, "centre_eV": -3.15, "lower_mark_eV": -4.5, "upper_mark_eV": -1.9}, "Au 5d": {"electrons_per_atom": 9.6, "centre_eV": -5.24, "lower_mark_eV": -6.0, "upper_mark_eV": -4.0}}, "states_at_the_fermi_level_per_eV_per_atom": 0.6, "mean_states_per_eV_per_atom_in_ranges_from_the_fermi_level": {"−1.5 to 0 eV": 0.44, "−0.3 to 0 eV": 0.57, "0 to 0.3 eV": 0.62, "0 to 1.5 eV": 0.99}, "shares_at_the_fermi_level_percent": {"Sc 3d": 48, "Ir 5d": 20, "Au 5d": 5, "the rest": 27}, "states_at_the_fermi_level_per_eV_per_atom_of_its_element": {"Sc 3d": 0.57, "Ir 5d": 0.73, "Au 5d": 0.087}}, "structure": {"cell": {"a": 3.281, "c": 10.257}, "sites": [["Sc", "1a", 0, 0, 0], ["Sc", "2g", 0, 0, 0.3453], ["Ir", "1d", 0.5, 0.5, 0.5], ["Au", "2h", 0.5, 0.5, 0.1736]], "relaxed_in": "r²SCAN", "starting_structure": "a calculated one from the Alexandria database"}, "ground_state": {"method": "r²SCAN", "program": "our DFT code", "energy_above_hull_meV_per_atom": 15, "magnetic_order": "none"}, "notes_on_the_results": {"notes": ["Within 1.5 eV of the Fermi level the density of states, per eV and atom and averaged over about 0.1 eV, is highest (1.54) at +1.40 eV. Within 1.5 eV of the Fermi level it is lowest (0.23) at the lower end of that range."]}, "run_times": {"this_property": ["Our DFT code, r²SCAN single point with density of states (6 atoms, 484 k-points, 2,800-point k-mesh for the density of states): 31 s on 4 vCPUs (AMD EPYC)."]}}